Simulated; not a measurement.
{"material": "Sm on ZnTe(110)", "family": "semiconductors under one contact", "design": {"semiconductor": "ZnTe", "face": "(110)", "contact": "Sm"}, "name": "Sm on ZnTe(110)", "semiconductor": "ZnTe", "semiconductor_face": "(110)", "contact": "Sm", "contact_structure": "double hcp", "contact_space_group": "P6_3/mmc", "spin": "none, so any magnetic order is left out", "terminating_element": null, "segregated_element": null, "method": "Periodic cells of alternating semiconductor and contact, each with two interfaces and its own orientation of the contact, which takes the strain. The learned potential PET-MAD chose each cell's endings and arrangement. Our DFT code then relaxed all but the semiconductor's middle in r²SCAN (PAW, 480 eV). A barrier joins r²SCAN's Fermi level to the bulk's HSE06 band edges through the electrostatic potential in that middle, with spin–orbit coupling in the valence edge. It and the interface energy are means of the cell's two interfaces. The interface energy is against the bulk semiconductor and the strained contact, whose strain energy is the learned potential's, at the chemical potentials given, which are in the middle of any range that is left free, and against the pure element for any added atoms. That with no reservoir has each cell at the potentials that favour it least, of those that the two crystals allow. A relaxation has settled once its forces are under 0.12 eV/Å and the next step promises under 0.03 eV, or once they are under 0.35 eV/Å and two steps have gained under 0.03 eV.", "check_against_measurements": {"summary": "The calculated electron barriers were compared with 84 published values, for cleanly laid metals and a few silicides on 16 semiconductors, and their difference between two semiconductors under one contact was 0.42 eV off (root mean square), or 0.38 eV without two partly finished cases. Diamond, SiC, GaN and ZnO were then set aside, as their barriers had been 0.6 to 1.2 eV off in separate checks of changing the contact, and on the other eleven it was 0.30 eV off, against 0.58 eV for predicting none, with barriers that were 0.16 eV too low on average, and nearly 0.4 eV on ZnS, ZnTe and CdTe. The difference between two contacts on one III–V crystal was worse than predicting none, and so was that between two nitrides or other such compounds on Si or Ge. On Ge, counting a later comparison, six of the seven contacts that were calculated under 0.35 eV measure 0.49 to 0.60. The ordered alloys, InAs, GaSb, AlSb, AlP, BP, BAs, BeTe, CdSe, the polar faces of CdS, compound contacts on any of these but Si and Ge, hole barriers, interface energies and the effect of changing the face are unchecked.", "properties": {"electron barrier": {"bar": "missed, with an error in a change of 0.42 eV, against a bar of 0.40 and 1.50 for predicting no change, once two partly finished cases are counted", "least_change_taken_as_resolved": "0.45 eV"}}, "failed": {"a barrier's change between two contacts on one III–V crystal": "an error in a change of 0.22 eV, against a bar of 0.40 and 0.17 for predicting no change", "a barrier's change between two nitrides or other such compounds on Si or Ge": "an error in a change of 0.36 eV, against a bar of 0.40 and 0.26 for predicting no change"}}, "known_limit": "Where our DFT code holds a lanthanide's 4f shell in the core, it uses pslibrary's PAW files with an added f projector. That projector was set by agreement with VASP, so a repeat in VASP isn't wholly independent.", "notes": ["the 4f electrons of Sm are held in the core, as for a trivalent atom", "every interface is clean and at 0 K; the search lets the outer 3 to 4 Å of each crystal mix, which for a reactive metal can take up most or all of the contact, as that may be only 11 Å thick", "the search is short and can miss the lowest arrangement, and the barriers have no image lowering or band bending", "the k-mesh is shifted to leave out the zone's centre, so states at a band's very edge aren't sampled; a negative barrier means that the Fermi level lies in the band, and its size is rough", "VASP supplied the band edges' small steps from the k-mesh to the true extrema, and the spin–orbit shift", "the learned potential was given Y in place of Sm"], "caution": "Some of these results are doubtful; see the notes after them.", "electron_barrier_eV": 0.83, "hole_barrier_eV": 1.12, "hse06_band_gap_eV": 1.96, "interface_energy_J_per_m2": -1.9, "interface_energy_with_no_reservoir_J_per_m2": -1.77, "values_are": "means over the cells", "cells_without_a_result": 0, "barrier_standard_error_eV": 0.2, "barrier_standard_error_is": "from the difference between a cell's two interfaces", "chemical_potentials_against_the_elements_eV": {"Zn": -0.57, "Te": -0.57, "Sm": 0.0}, "cells": [{"contact_face": "(0001)", "contact_strains_percent": [-3.3, -5.3], "area_angstrom2": 105.8, "formula": "Sm52Te57Zn54", "electron_barrier_eV": 0.83, "hole_barrier_eV": 1.12, "interface_energy_J_per_m2": -1.9, "rough_electron_barriers_at_the_semiconductors_upper_and_lower_faces_from_the_field_in_its_middle_eV": [1.03, 0.64], "depth_of_the_deepest_atom_whose_bonding_differs_from_the_bulks_angstrom": 4.3, "k_mesh": [4, 2, 1], "largest_force_eV_per_angstrom": 0.113, "relaxation_settled": true, "thickest_mixed_layer_angstrom": 7.2, "contact_atoms": 52, "contact_atoms_over_3.6_angstrom_from_the_semiconductors": 12, "structure_from_the_learned_potential": {"lattice_angstrom": [[0.0, 6.115, 0.0], [-17.295, 0.0, 0.0], [-6.643, 0.258, 44.858]], "species": ["Sm", "Sm", "Sm", "Sm", "Sm", "Sm", "Sm", "Sm", "Sm", "Sm", "Zn", "Zn", "Te", "Sm", "Zn", "Sm", "Sm", "Sm", "Sm", "Sm", "Sm", "Zn", "Sm", "Te", "Sm", "Te", "Te", "Sm", "Zn", "Sm", "Te", "Te", "Sm", "Te", "Te", "Zn", "Te", "Te", "Zn", "Zn", "Te", "Te", "Zn", "Zn", "Te", "Zn", "Te", "Zn", "Te", "Zn", "Zn", "Te", "Te", "Te", "Te", "Te", "Zn", "Zn", "Zn", "Zn", "Te", "Te", "Te", "Te", "Zn", "Zn", "Zn", "Zn", "Te", "Te", "Te", "Te", "Zn", "Zn", "Zn", "Zn", "Te", "Te", "Te", "Te", "Zn", "Zn", "Zn", "Zn", "Te", "Te", "Te", "Te", "Zn", "Zn", "Zn", "Zn", "Te", "Te", "Te", "Te", "Zn", "Zn", "Zn", "Zn", "Te", "Zn", "Zn", "Te", "Zn", "Zn", "Te", "Te", "Zn", "Te", "Zn", "Te", "Te", "Zn", "Te", "Sm", "Te", "Te", "Zn", "Sm", "Te", "Zn", "Zn", "Zn", "Zn", "Te", "Sm", "Te", "Sm", "Sm", "Zn", "Te", "Zn", "Sm", "Sm", "Sm", "Sm", "Sm", "Te", "Te", "Zn", "Te", "Zn", "Sm", "Sm", "Sm", "Sm", "Sm", "Sm", "Sm", "Sm", "Sm", "Sm", "Sm", "Sm", "Sm", "Sm", "Sm", "Sm", "Sm", "Sm", "Sm", "Sm"], "cartesian_positions_angstrom": [[-7.628, 3.889, -19.524], [-14.704, 3.927, -19.641], [-11.234, 3.847, -19.594], [-0.86, 3.869, -19.525], [-9.59, 0.784, -19.494], [-2.624, 0.682, -19.45], [-16.527, 0.893, -19.511], [-13.018, 0.715, -19.453], [-6.061, 0.681, -19.161], [-4.227, 3.623, -18.768], [-8.17, 0.285, -17.031], [-1.636, 2.094, -17.038], [-16.192, 2.955, -17.075], [-9.155, 3.256, -16.952], [-6.325, 2.222, -16.684], [-13.038, 2.844, -16.772], [-2.033, 5.192, -16.385], [-15.145, 5.949, -16.388], [-11.23, 6.032, -16.307], [-5.686, 5.077, -15.785], [-3.805, 2.129, -15.124], [-10.852, 2.478, -14.86], [-0.076, 2.123, -14.314], [-8.549, 4.908, -14.267], [-7.986, 1.824, -14.203], [-13.189, 4.63, -14.174], [-0.092, 5.189, -14.037], [-13.261, 1.5, -13.516], [-5.645, 3.675, -13.188], [-3.076, 5.205, -12.793], [-2.369, 2.078, -12.26], [-10.56, 1.736, -12.09], [-15.265, 4.832, -11.926], [-6.206, 1.295, -11.822], [-15.593, 1.778, -11.708], [-8.574, 6.108, -11.714], [-4.287, 4.669, -9.874], [-13.012, 4.652, -9.82], [-10.842, 3.08, -9.785], [-6.372, 3.023, -9.735], [-0.069, 4.694, -9.706], [-8.608, 4.522, -9.696], [-2.194, 3.09, -9.691], [-15.193, 3.167, -9.326], [-10.803, 1.539, -7.632], [-4.327, 6.084, -7.578], [-2.194, 1.534, -7.595], [-12.928, 6.08, -7.563], [-6.468, 1.526, -7.577], [-8.634, 6.123, -7.54], [-0.051, 0.025, -7.498], [-15.127, 1.439, -7.467], [-12.971, 4.586, -5.405], [-8.647, 4.586, -5.405], [-4.324, 4.586, -5.405], [0.0, 4.586, -5.405], [-10.809, 3.057, -5.405], [-6.486, 3.057, -5.405], [-2.162, 3.057, -5.405], [-15.133, 3.057, -5.405], [-10.809, 1.529, -3.243], [-6.486, 1.529, -3.243], [-2.162, 1.529, -3.243], [-15.133, 1.529, -3.243], [-8.647, 0.0, -3.243], [-4.324, 0.0, -3.243], [0.0, 0.0, -3.243], [-12.971, 0.0, -3.243], [-8.647, 4.586, -1.081], [-4.324, 4.586, -1.081], [0.0, 4.586, -1.081], [-12.971, 4.586, -1.081], [-6.486, 3.057, -1.081], [-2.162, 3.057, -1.081], [-15.133, 3.057, -1.081], [-10.809, 3.057, -1.081], [-6.486, 1.529, 1.081], [-2.162, 1.529, 1.081], [-15.133, 1.529, 1.081], [-10.809, 1.529, 1.081], [-4.324, 0.0, 1.081], [0.0, 0.0, 1.081], [-12.971, 0.0, 1.081], [-8.647, 0.0, 1.081], [-4.324, 4.586, 3.243], [0.0, 4.586, 3.243], [-12.971, 4.586, 3.243], [-8.647, 4.586, 3.243], [-2.162, 3.057, 3.243], [-15.133, 3.057, 3.243], [-10.809, 3.057, 3.243], [-6.486, 3.057, 3.243], [-2.162, 1.529, 5.405], [-15.133, 1.529, 5.405], [-10.809, 1.529, 5.405], [-6.486, 1.529, 5.405], [0.0, 0.0, 5.405], [-12.971, 0.0, 5.405], [-8.647, 0.0, 5.405], [-4.324, 0.0, 5.405], [-0.006, 4.52, 7.501], [-15.078, 3.109, 7.512], [-2.214, 3.059, 7.524], [-4.349, 4.576, 7.553], [-6.509, 3.03, 7.55], [-10.795, 3.065, 7.581], [-12.947, 4.672, 7.612], [-8.646, 4.587, 7.639], [-17.256, 0.124, 9.394], [-6.489, 1.318, 9.642], [-12.961, 0.253, 9.714], [-2.154, 1.533, 9.685], [-15.206, 1.725, 9.757], [-4.265, 5.989, 9.818], [-10.738, 1.711, 9.93], [-8.754, 5.644, 10.539], [-4.054, 4.09, 11.586], [-12.845, 4.782, 11.759], [-7.271, 2.459, 11.879], [-0.168, 2.215, 11.894], [-0.203, 5.257, 12.151], [-9.966, 2.288, 12.692], [-8.282, 4.076, 13.38], [-8.322, 0.524, 13.506], [-5.778, 3.928, 13.632], [-14.931, 2.182, 13.677], [-14.926, 5.284, 13.876], [-5.46, 1.005, 13.761], [-10.858, 5.2, 13.913], [-2.865, 5.407, 13.93], [-12.222, 1.686, 14.097], [-1.658, 2.33, 14.653], [-13.131, 3.595, 15.554], [-10.028, 2.274, 15.772], [-6.947, 5.444, 15.941], [-4.321, 2.504, 16.157], [-16.237, 2.255, 16.402], [-12.959, 0.029, 16.803], [-9.902, 5.304, 16.955], [-3.838, 5.565, 16.959], [-15.84, 5.301, 16.988], [-7.257, 2.319, 17.05], [-12.449, 2.725, 17.686], [-0.53, 4.044, 19.218], [-14.435, 3.994, 19.375], [-2.24, 1.022, 19.231], [-9.278, 1.072, 19.391], [-5.689, 0.929, 19.363], [-16.039, 0.882, 19.575], [-11.049, 4.164, 19.742], [-7.599, 4.087, 19.562], [-4.022, 3.943, 19.607], [-12.655, 1.08, 20.079], [-10.906, 6.005, 22.704], [-9.248, 2.985, 22.482], [-14.419, 6.057, 22.592], [-12.611, 3.031, 22.77], [-0.613, 6.042, 22.332], [-16.086, 3.026, 22.38], [-4.019, 6.141, 22.289], [-2.23, 2.983, 22.339], [-7.495, 6.127, 22.347], [-5.795, 3.045, 22.392]]}, "structure_relaxed_in_r2scan": {"lattice_angstrom": [[0.0, 6.115, 0.0], [-17.295, 0.0, 0.0], [-6.588, 0.194, 45.387]], "species": ["Sm", "Sm", "Sm", "Sm", "Sm", "Sm", "Sm", "Sm", "Sm", "Sm", "Zn", "Zn", "Te", "Sm", "Zn", "Sm", "Sm", "Sm", "Sm", "Sm", "Sm", "Zn", "Sm", "Te", "Sm", "Te", "Te", "Sm", "Zn", "Sm", "Te", "Te", "Sm", "Te", "Te", "Zn", "Te", "Te", "Zn", "Zn", "Te", "Te", "Zn", "Zn", "Te", "Zn", "Te", "Zn", "Te", "Zn", "Zn", "Te", "Te", "Te", "Te", "Te", "Zn", "Zn", "Zn", "Zn", "Te", "Te", "Te", "Te", "Zn", "Zn", "Zn", "Zn", "Te", "Te", "Te", "Te", "Zn", "Zn", "Zn", "Zn", "Te", "Te", "Te", "Te", "Zn", "Zn", "Zn", "Zn", "Te", "Te", "Te", "Te", "Zn", "Zn", "Zn", "Zn", "Te", "Te", "Te", "Te", "Zn", "Zn", "Zn", "Zn", "Te", "Zn", "Zn", "Te", "Zn", "Zn", "Te", "Te", "Zn", "Te", "Zn", "Te", "Te", "Zn", "Te", "Sm", "Te", "Te", "Zn", "Sm", "Te", "Zn", "Zn", "Zn", "Zn", "Te", "Sm", "Te", "Sm", "Sm", "Zn", "Te", "Zn", "Sm", "Sm", "Sm", "Sm", "Sm", "Te", "Te", "Zn", "Te", "Zn", "Sm", "Sm", "Sm", "Sm", "Sm", "Sm", "Sm", "Sm", "Sm", "Sm", "Sm", "Sm", "Sm", "Sm", "Sm", "Sm", "Sm", "Sm", "Sm", "Sm"], "cartesian_positions_angstrom": [[-7.489, 3.943, -19.655], [-14.744, 3.9, -19.74], [-11.275, 3.897, -19.794], [-0.841, 3.792, -19.716], [-9.582, 0.769, -19.713], [-2.642, 0.599, -19.564], [-16.485, 0.869, -19.627], [-13.013, 0.696, -19.739], [-6.053, 0.751, -19.352], [-4.181, 3.562, -19.05], [-8.141, 0.372, -17.196], [-1.624, 1.877, -17.062], [-16.292, 2.934, -17.126], [-9.092, 3.327, -17.136], [-6.235, 2.184, -16.785], [-13.08, 2.746, -16.931], [-1.974, 4.936, -16.523], [-15.21, 5.904, -16.388], [-11.21, 5.991, -16.416], [-5.671, 5.032, -16.062], [-3.856, 2.048, -14.994], [-10.903, 2.607, -15.02], [-0.044, 2.086, -14.296], [-8.372, 4.948, -14.299], [-7.977, 1.893, -14.369], [-13.124, 4.568, -14.261], [-0.103, 5.152, -14.105], [-13.218, 1.46, -13.565], [-5.692, 3.742, -13.391], [-2.935, 5.092, -12.711], [-2.306, 2.007, -12.154], [-10.494, 1.777, -12.136], [-15.25, 4.841, -12.014], [-6.162, 1.337, -11.879], [-15.56, 1.792, -11.66], [-8.51, 6.156, -11.772], [-4.312, 4.636, -9.818], [-12.986, 4.63, -9.788], [-10.806, 3.076, -9.821], [-6.396, 2.998, -9.794], [-0.09, 4.691, -9.689], [-8.595, 4.56, -9.731], [-2.211, 3.079, -9.646], [-15.198, 3.179, -9.337], [-10.793, 1.55, -7.626], [-4.348, 6.084, -7.59], [-2.199, 1.52, -7.556], [-12.91, 6.087, -7.581], [-6.478, 1.537, -7.578], [-8.631, 6.121, -7.57], [-0.048, 0.031, -7.517], [-15.121, 1.452, -7.461], [-12.971, 4.586, -5.405], [-8.647, 4.586, -5.405], [-4.324, 4.586, -5.405], [0.0, 4.586, -5.405], [-10.809, 3.057, -5.405], [-6.486, 3.057, -5.405], [-2.162, 3.057, -5.405], [-15.133, 3.057, -5.405], [-10.809, 1.529, -3.243], [-6.486, 1.529, -3.243], [-2.162, 1.529, -3.243], [-15.133, 1.529, -3.243], [-8.647, 0.0, -3.243], [-4.324, 0.0, -3.243], [0.0, 0.0, -3.243], [-12.971, 0.0, -3.243], [-8.647, 4.586, -1.081], [-4.324, 4.586, -1.081], [0.0, 4.586, -1.081], [-12.971, 4.586, -1.081], [-6.486, 3.057, -1.081], [-2.162, 3.057, -1.081], [-15.133, 3.057, -1.081], [-10.809, 3.057, -1.081], [-6.486, 1.529, 1.081], [-2.162, 1.529, 1.081], [-15.133, 1.529, 1.081], [-10.809, 1.529, 1.081], [-4.324, 0.0, 1.081], [0.0, 0.0, 1.081], [-12.971, 0.0, 1.081], [-8.647, 0.0, 1.081], [-4.324, 4.586, 3.243], [0.0, 4.586, 3.243], [-12.971, 4.586, 3.243], [-8.647, 4.586, 3.243], [-2.162, 3.057, 3.243], [-15.133, 3.057, 3.243], [-10.809, 3.057, 3.243], [-6.486, 3.057, 3.243], [-2.162, 1.529, 5.405], [-15.133, 1.529, 5.405], [-10.809, 1.529, 5.405], [-6.486, 1.529, 5.405], [0.0, 0.0, 5.405], [-12.971, 0.0, 5.405], [-8.647, 0.0, 5.405], [-4.324, 0.0, 5.405], [-0.021, 4.517, 7.483], [-15.057, 3.153, 7.499], [-2.264, 3.077, 7.536], [-4.419, 4.544, 7.545], [-6.556, 2.899, 7.669], [-10.786, 3.124, 7.516], [-12.939, 4.743, 7.623], [-8.619, 4.582, 7.587], [-17.276, 0.142, 9.362], [-6.713, 1.177, 9.729], [-12.935, 0.466, 9.721], [-2.216, 1.47, 9.617], [-15.24, 1.767, 9.723], [-4.415, 5.978, 9.81], [-10.705, 1.908, 9.904], [-9.454, 5.223, 10.591], [-4.032, 4.061, 11.564], [-12.55, 4.866, 11.636], [-6.88, 2.777, 11.773], [-0.294, 2.398, 11.891], [-0.156, 5.415, 12.122], [-9.995, 2.328, 12.809], [-8.218, 4.1, 13.34], [-8.339, 0.532, 13.526], [-5.67, 3.968, 13.744], [-14.923, 2.351, 13.645], [-14.725, 5.439, 13.77], [-5.539, 1.018, 13.749], [-10.762, 5.246, 14.098], [-2.893, 5.461, 13.977], [-12.222, 1.75, 14.166], [-1.637, 2.409, 14.692], [-13.226, 3.553, 15.624], [-9.999, 2.304, 15.911], [-7.018, 5.464, 15.982], [-4.311, 2.514, 16.189], [-16.273, 2.383, 16.488], [-13.003, -0.018, 16.941], [-9.904, 5.347, 17.181], [-3.933, 5.592, 17.052], [-15.956, 5.436, 17.114], [-7.2, 2.355, 17.226], [-12.543, 2.795, 17.816], [-0.458, 4.011, 19.587], [-14.462, 4.059, 19.588], [-2.162, 0.933, 19.37], [-9.149, 1.08, 19.644], [-5.594, 0.947, 19.592], [-15.987, 0.963, 19.759], [-10.953, 4.088, 19.969], [-7.447, 4.136, 19.815], [-3.904, 3.939, 19.757], [-12.643, 1.026, 20.204], [-10.851, 5.983, 22.905], [-9.182, 2.914, 22.8], [-14.363, 5.995, 22.869], [-12.555, 3.015, 22.958], [-0.532, 5.981, 22.554], [-16.009, 2.962, 22.742], [-3.967, 6.013, 22.579], [-2.161, 2.854, 22.549], [-7.428, 6.059, 22.754], [-5.707, 2.956, 22.705]]}}], "notes_on_the_results": {"notes": ["in its cell the two crystals have mixed, so the interface isn't abrupt: the barrier there is that of the mixed layer found, and not of the contact's own crystal and face, and the interface energy includes the heat of that reaction, as far as this thin cell and short search let it go", "the search could add or remove atoms at the chemical potentials given, as if from a reservoir, and the interface energy includes what that gained; had the two crystals been their only source, with pure elements left over, the same cells would give −1.77 J/m², or less if those elements reacted in turn", "the calculated gap is 0.2 to 0.4 eV narrower than the measured one"]}, "run_times": ["structure search with the learned potential PET-MAD (163 atoms): 1,046 s on 16 vCPUs (AMD EPYC).", "r²SCAN relaxation in our DFT code (163 atoms): 659 s on 60 vCPUs (AMD EPYC).", "r²SCAN single point in our DFT code (163 atoms): 618 s on 60 vCPUs (AMD EPYC)."]}